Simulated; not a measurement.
{"formula": "C5H8N2O", "space_group": "P-1", "property": "relaxed structure and formation energy", "method": {"name": "r²SCAN+rVV10", "program": "dft", "known_error": "On molecular and organic crystals with hydrogen in our tests, none with a Hubbard U, it put 14 formation energies 0.1 eV per atom below their measured enthalpies, and made volumes 5% too small, on average. Its competing phases and elements may have used any of our builds. Put on one zero, their energies agreed within 0.13 meV per atom in nine of ten, but about one magnetic run in fifty ended in another state."}, "notes": ["The hull is built from a list of measured and predicted phases of these elements, in the same method. Most of those were relaxed by a learned potential and then loosely by DFT, which in a few left the potential's cell as it was.", "The formation energy leaves out zero-point energy, which matters with so much hydrogen, and in our tests those of compounds rich in N–H bonds lay 0.06 to 0.19 eV per atom below their measured enthalpies.", "The cohesive energy is relative to free atoms, and not to free molecules.", "An organic compound can lie far above the hull and still keep, since its bonds change only over high barriers.", "The groups are judged by their atoms' distances, and leave out bonds to metals.", "A label such as C1 counts that element's sites, in the structure's order.", "The formation energy is relative to graphite, H₂ molecules, O₂ molecules and N₂ molecules.", "In a crystal of molecules, the gap in r²SCAN+rVV10 was typically 35 to 45% narrower than by G₀W₀ in our tests."], "caution": "Some of these results are doubtful; see the notes after them.", "structure": {"cell": {"a": 5.517, "b": 6.181, "c": 8.74, "alpha": 97.8, "beta": 97.85, "gamma": 109.17}, "sites": [["C", "2i", 0.0699, 0.0536, 0.3081], ["C", "2i", 0.1255, 0.8327, 0.2432], ["C", "2i", 0.1346, 0.3385, 0.8608], ["C", "2i", 0.2106, 0.7337, 0.3736], ["C", "2i", 0.3403, 0.8954, 0.1456], ["H", "2i", 0.0191, 0.1302, 0.2087], ["H", "2i", 0.0908, 0.9887, 0.6282], ["H", "2i", 0.2444, 0.1808, 0.3864], ["H", "2i", 0.2584, 0.5057, 0.6797], ["H", "2i", 0.2732, 0.9699, 0.0496], ["H", "2i", 0.3809, 0.7419, 0.0978], ["H", "2i", 0.4826, 0.5789, 0.8578], ["H", "2i", 0.5181, 1.025, 0.219], ["O", "2i", 0.1866, 0.3185, 0.9988], ["N", "2i", 0.2796, 0.6578, 0.4778], ["N", "2i", 0.2994, 0.488, 0.7931]], "relaxed_in": "r²SCAN+rVV10", "before_relaxation": {"source": "a measured one from the Crystallography Open Database", "space_group": "P-1", "cell": {"a": 5.892, "b": 6.435, "c": 9.126, "alpha": 95.66, "beta": 102.38, "gamma": 109.86}, "sites": [["C", "2i", 0.0862, 0.0547, 0.2989], ["C", "2i", 0.1156, 0.8317, 0.2469], ["C", "2i", 0.1427, 0.33, 0.8564], ["C", "2i", 0.1955, 0.7399, 0.3823], ["C", "2i", 0.3132, 0.8719, 0.1561], ["H", "2i", 0.0407, 0.1176, 0.2112], ["H", "2i", 0.042, 0.9734, 0.6479], ["H", "2i", 0.2418, 0.1586, 0.3656], ["H", "2i", 0.246, 0.509, 0.704], ["H", "2i", 0.2658, 0.9376, 0.0703], ["H", "2i", 0.3246, 0.7312, 0.1206], ["H", "2i", 0.441, 0.571, 0.862], ["H", "2i", 0.4726, 0.9721, 0.2208], ["O", "2i", 0.206, 0.3011, 0.9871], ["N", "2i", 0.2598, 0.6725, 0.488], ["N", "2i", 0.2874, 0.4865, 0.7972]]}}, "values": {"formation_energy_eV_per_atom": -0.232, "energy_above_hull_meV_per_atom": 154, "cohesive_energy_eV_per_atom": 4.59, "band_gap_eV": 5.22, "gap_is_direct": false, "least_direct_gap_eV": 5.24, "density_g_per_cm3": 1.36, "volume_Å3_per_atom": 8.55, "magnetic_order": "none", "covalent_groups_of_non_metals_per_formula_unit": {"C5H8N2O": 1}, "dimensions_of_bonding": 0, "is_polar": false, "nearest_neighbours_Å": {"H–N": 1.01, "C–H": 1.09, "C–N": 1.15, "C–O": 1.23, "C–C": 1.46}, "neighbours": {"C1 and C5": "3 H at 1.09 Å and 1 C at 1.53 to 1.55 Å", "C2": "4 C (1 at 1.46, 1 at 1.53 and 2 at 1.55 Å)", "C3": "1 O at 1.23 Å, 1 N at 1.33 Å (O–C–N 123°) and 1 C at 1.55 Å", "C4": "1 N at 1.15 Å and 1 C at 1.46 Å (N–C–C 179°)", "H1, H2, H3, H5, H6 and H8": "1 C at 1.09 Å", "H4": "1 N at 1.01 Å, facing 1 N at 2.11 Å (N–H···N 160°)", "H7": "1 N at 1.02 Å, facing 1 O at 1.92 Å (N–H···O 166°)", "O": "1 C at 1.23 Å", "N1": "1 C at 1.15 Å", "N2": "2 H at 1.01 and 1.02 Å (119° apart) and 1 C at 1.33 Å"}, "lowest_mixture_of_other_formulas": [{"formula": "NH3·H2O", "space_group": "Pbca", "share_of_atoms": 0.438, "formation_energy_eV_per_atom": -0.675}, {"formula": "C", "share_of_atoms": 0.312}, {"formula": "NH3", "space_group": "P2_13", "share_of_atoms": 0.25, "formation_energy_eV_per_atom": -0.365, "structure_is_from": "the Materials Project"}], "energy_above_that_mixture_meV_per_atom": 154}, "measured": ["Measured at an unlisted temperature: a = 5.892 Å, b = 6.435 Å, c = 9.126 Å, α = 95.66°, β = 102.38° and γ = 109.86° (Xu and Cheng, Acta Crystallographica E, 2012; COD 2234419). The relaxed volume is 12.4% smaller. In the measured cell, the relaxed fractional coordinates put every atom but H within 0.23 Å of its measured place, and every H within 0.42 Å. A measured place of H is often rough, above all where it was found with X-rays, which hardly see H and put it too near the atom that it is bonded to.", "Measured: volume 9.76 Å³/atom (293 K, diffraction)."], "notes_on_the_results": {"notes": ["DFT reaches this structure both by itself and after a learned potential has taken the relaxation's first steps. No distortion of lower symmetry was looked for, except any that an order of spins or orbitals brings, so the crystal may be unstable against one.", "Its volume ends 12% smaller and its cell's a ends 6% shorter than in the measured structure from which it began. The calculation leaves out thermal and zero-point expansion.", "The strongest bonds, judged by their lengths, form separate C₅H₈ON₂ groups, and the shortest contact between those is H–O at 1.92 Å. Between atoms other than H it is O–N at 2.92 Å.", "Learned potentials relaxed some other structures of this formula and put them higher, and DFT didn't calculate them, so one may still be lower. The nearest is in space group P2_1/c, and is estimated to lie about 50 meV per atom higher.", "The relaxed crystal is itself among the listed phases, and the Materials Project or the COD lists a sample in its space group.", "No moments survive from a start with parallel spins.", "The band gap is indirect, from a point near k = (−0.39, 0.2, 0.57) to Γ. The least direct gap lies at Γ. Here k is in the reciprocal axes of the conventional cell."]}, "run_times": {"relaxation_and_ground_state": ["The learned potential PET-MAD, first guess at the structure, which DFT may not use (32 atoms): 22 s on 4 vCPUs (Intel Xeon).", "r²SCAN+rVV10 single point, 2 runs (32 atoms, spin-polarised): 8 s (32 k-points) and 8 s (40 k-points) on 16 vCPUs (AMD EPYC).", "r²SCAN+rVV10 relaxation, 5 runs (32 atoms): from 6 s (40 k-points, 2 steps) to 23 s (32 k-points, 23 steps) on 16 vCPUs (AMD EPYC), summing to 61 s.", "r²SCAN+rVV10 single point with band energies, 2 runs (32 atoms, 40 k-points): 6 s (bands at 156 k-points) and 6 s (bands at 23 k-points) on 16 vCPUs.", "Together these used 25 vCPU-minutes."]}}